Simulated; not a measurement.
{"formula": "HfCuSiAs", "space_group": "P4/nmm", "property": "electron–phonon coupling and superconductivity", "method": {"name": "Harmonic phonons and their coupling to the electrons by linear response in r²SCAN, without spin–orbit coupling, and then the isotropic Eliashberg equations, with an assumed μ* of 0.13, the conventional value (arXiv:cond-mat/9604124), which we take at the phonons' root mean square energy", "program": "dft", "known_error": "In our tests on 39 superconductors it gave 0.3 to 5.5 times the measured transition temperature, and typically 1.3 times, on 20 its λ was typically 1.5 times the value inferred from experiment, and a few metals that hardly superconduct, or don't, got transitions of up to 12 K."}, "notes": ["The mesh of phonons stands for a supercell 14 Å wide. The electrons' smearing of 0.4 eV, with which the phonons were calculated, can hide a weak charge-density wave. For the sums over the Fermi surface, the phonons and their coupling were interpolated onto a much denser mesh.", "With an eighth of the points on the mesh for the Fermi surface, λ comes out within 1%. The full mesh's density of states is within 3% of the converged one. The phonons' own mesh wasn't refined. At q = (0, 0, 0.5), q = (0.5, 0, 0.5) and q = (0.5, 0.5, 0.5) in the reciprocal axes of the cell that is given, where a distortion would double the primitive cell, the phonons are merely interpolated, so an instability there could be missed.", "A transition temperature of zero means that none was found down to 0.1 K."], "values": {"electron_phonon_coupling_lambda": 0.19, "lambda_by_the_element_that_moves": {"Hf": 0.05, "Cu": 0.03, "Si": 0.08, "As": 0.03}, "three_lowest_branches_share_of_lambda_percent": 11, "most_strongly_coupled_share_of_the_zone_that_gives_half_of_lambda_percent": 37, "superconducting_temperature_K": 0.0, "superconducting_temperature_at_other_mu_star_K": {"0.10": 0, "0.16": 0}, "superconducting_temperature_anisotropic_K": 0.0, "sommerfeld_coefficient_with_phonon_enhancement_mJ_per_K2_per_mol_of_formula_units": 1.6, "states_of_both_spins_at_fermi_level_per_eV_per_atom": 0.15, "plasma_energy_eV": 3.6, "root_mean_square_fermi_speed_1e6_m_per_s": 0.73, "coupling_weighted_logarithmic_mean_phonon_energy_meV": 23, "coupling_weighted_root_mean_square_phonon_energy_meV": 29, "lambda_times_mean_square_phonon_energy_meV2": 150, "phonon_energy_below_which_half_of_lambda_lies_meV": 27, "highest_phonon_energy_meV": 43}, "structure": {"origin_choice": 2, "cell": {"a": 3.622, "c": 9.675}, "sites": [["Hf", "2c", 0.25, 0.25, 0.2813], ["Cu", "2a", 0.75, 0.25, 0], ["Si", "2b", 0.75, 0.25, 0.5], ["As", "2c", 0.25, 0.25, 0.8211]], "relaxed_in": "r²SCAN", "starting_structure": "a calculated one from the Materials Project"}, "ground_state": {"method": "r²SCAN", "program": "dft", "energy_above_hull_meV_per_atom": 12, "magnetic_order": "none"}, "run_times": {"this_property": ["r²SCAN single point, 2 runs (8 atoms): 6 s (100 k-points) and 21 s (726 k-points) on 4 vCPUs (Intel Xeon 6975P-C).", "r²SCAN relaxation, 2 runs (8 atoms): 8 s (128 k-points, 5 steps) and 20 s (300 k-points, 4 steps) on 4 vCPUs.", "r²SCAN DFPT electron–phonon coupling with its ground state, Boltzmann resistivity and Eliashberg equations (8 atoms, 128 k-points, 16-point q-mesh, 3,456-point fine k- and q-mesh): 18 min on 60 vCPUs (AMD EPYC).", "Together these used 18 vCPU-hours."]}}